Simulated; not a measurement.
{"material": "amorphous SiO₂/largely crystalline HfO₂ with an oxide layer of 50% In and 50% Sc", "family": "dipole layers between amorphous silica and largely crystalline hafnia", "design": {"dopant": "In", "codopant": "Sc", "share": 50}, "added_cations_1e14_per_cm2": {"In": 3.63, "Sc": 3.63}, "method": "Learned potentials made this structure. NEP89 quenched the two films, and PET-MAD relaxed them, and then, with every mass set to 25 u, melted the middle of the stack at 5000 K, held it at 3200 K for 4.5 ps, cooled it to 1400 K in 9 ps and then to 100 K, and relaxed it. r²SCAN at 500 eV (PAW, Γ point, dipole correction) then relaxed it for up to 12 steps, towards 0.12 eV/Å. Atoms tagged 0 stayed where the potentials put them, and those tagged 2 moved as one body. The undoped stacks' and crystalline oxides' values were calculated beforehand in the DFT code, with the same PAW files. A threshold shift is the vacuum step of a blank, which is the same stack with a layer of HfO₂, less this stack's.", "check_against_measurements": "This method missed its check: for six elements, differences between mean shifts were 0.32 V off, where 0.25 was allowed and predicting no change gives 0.44. That supports a large change's direction, and not its size. The other quantities are unchecked. No measured shift was compared for In. Measured with Sc alone, in other stacks: −0.05 V for a whole film of its oxide, with fixed charge taken out (Adachi et al., ECS Transactions 11(4), 157, 2007).", "limits": "There is no silicon channel, gate metal or fixed charge, and the layer was put at the interface by hand. The potentials have no explicit long-range electrostatics. PET-MAD's energies favour large dipoles more than r²SCAN's do, so it probably exaggerates differences between layers. The slab's free faces can set its gap. The melt's height is fixed by an assumed volume for each oxide, which the added thickness mostly repeats.", "note": "This is one small glass. Its step scatters from glass to glass by 0.6 to 1.2 V, depending on the layer, so only the mean of many is a prediction. A state's shares are as the DFT code divides it among the atoms, and another division would give other shares.", "zero_of_the_shifts": "The blank only adds HfO₂ to HfO₂, which should shift nothing, yet its vacuum step lies 0.26 ± 0.05 V from that of the stack with no layer, for an unknown cause. So the zero of these shifts is unsure by about that much, and those from the blank were mostly more negative than the measured ones. This layer's mean shift is negative from the blank and positive from the stack with no layer, so the calculation doesn't show which way it moves a threshold.", "threshold_shift_of_all_cells_V": {"mean": -0.08, "standard_error": 0.066, "cells": 127, "mean_from_the_stack_with_no_layer": 0.192}, "r2SCAN": {"vacuum_step_hafnia_less_silica_eV": -2.214, "slab_gap_eV": 3.913, "highest_filled_state_shares": {"O": 0.94, "Si": 0.0, "Hf": 0.04, "In": 0.01, "Sc": 0.0}, "lowest_empty_state_shares": {"O": 0.53, "Si": 0.02, "Hf": 0.09, "In": 0.26, "Sc": 0.11}, "threshold_shift_V": 0.919, "largest_force_left_eV_per_angstrom": 0.046, "dopants": {"In": {"effective_coordination_number": 4.35, "oxygen_bond_angstrom": 2.101, "share_of_its_oxygens_on_Si": 0.47, "share_of_its_oxygens_on_Hf": 0.59}, "Sc": {"effective_coordination_number": 5.15, "oxygen_bond_angstrom": 2.11, "share_of_its_oxygens_on_Si": 0.28, "share_of_its_oxygens_on_Hf": 0.72}}, "Si_O_Si_bridges": 43, "oxygens_on_one_Si": 10, "O_O_bonds": 0}, "structure_from_the_learned_potentials": {"cell_angstrom": [10.5, 10.5, 29.0], "elements": "O O Si O O O O Si O O O Si O O O Si O Si Si O O O O O O O Si O Si Si O O O Si O O Si O Si O Si O O O O Si O O Si O Si O O O O Si O O Si O O Si Si O O Si Si O Si Si O O O O Hf O O O O O O O O O Hf Hf O Hf Hf O O Hf O Hf O O O Hf O Hf Hf O O O O O O Hf Hf O O O Hf Hf O O Hf O Hf O O Hf O O O Hf O O O O Hf Hf O Hf O O O Hf O O O O Hf Hf O O In O O Sc O In O Sc O O O Sc O In O Sc O In", "tags": "10001001100001100100101100100110101011111001100111110011100001001111001122121112221222121112211211212121222122111212121122221221111222112111212111111111111111111111", "positions_angstrom": [[6.37, 9.126, 9.964], [10.329, 9.98, 5.529], [3.38, 1.358, 6.232], [6.757, 5.049, 8.426], [2.018, 8.001, 12.144], [6.169, 8.656, 5.728], [4.841, 9.188, 7.911], [0.265, 0.875, 13.096], [3.738, 1.531, 14.862], [3.032, 5.545, 5.303], [8.821, 7.913, 5.604], [7.364, 7.682, 6.272], [7.902, 3.769, 6.457], [8.102, 7.351, 10.352], [3.825, 9.416, 10.337], [0.332, 0.782, 6.347], [10.494, 8.426, 7.637], [4.244, 2.088, 9.212], [10.331, 9.633, 8.726], [9.469, 2.91, 8.453], [9.198, 3.854, 10.863], [4.723, 3.605, 9.053], [6.274, 4.462, 10.999], [5.36, 0.934, 9.43], [10.488, 4.592, 6.748], [1.016, 7.548, 5.338], [10.266, 3.495, 9.714], [3.54, 8.05, 5.966], [9.413, 3.357, 6.892], [6.638, 4.755, 12.543], [7.633, 3.536, 13.015], [0.295, 0.471, 7.95], [0.781, 2.382, 10.282], [10.304, 8.426, 6.007], [4.664, 6.192, 9.885], [1.853, 0.997, 5.911], [0.575, 8.613, 11.645], [7.654, 8.613, 12.758], [2.66, 2.539, 15.46], [6.596, 4.12, 16.338], [1.245, 4.421, 13.378], [9.912, 2.078, 6.025], [6.963, 6.157, 5.968], [3.326, 2.084, 10.54], [0.733, 4.727, 9.216], [3.625, 4.202, 6.07], [1.872, 6.428, 7.469], [0.162, 9.84, 12.62], [7.691, 8.503, 9.308], [1.693, 1.408, 12.506], [5.589, 4.89, 9.602], [0.614, 9.15, 10.094], [3.558, 1.579, 7.839], [3.666, 2.724, 5.38], [3.32, 3.906, 16.166], [5.04, 9.836, 9.389], [0.244, 0.99, 14.687], [4.324, 0.111, 5.765], [2.386, 6.914, 5.985], [5.187, 4.408, 6.437], [7.48, 7.823, 7.871], [8.338, 7.386, 11.962], [4.714, 9.126, 6.309], [2.556, 3.998, 7.293], [9.975, 7.461, 12.011], [9.115, 3.346, 12.41], [2.005, 2.462, 11.333], [9.555, 1.797, 12.525], [6.7, 4.818, 6.814], [1.29, 4.928, 7.705], [7.66, 6.051, 12.601], [8.77, 9.712, 9.153], [6.469, 5.676, 23.632], [1.219, 8.43, 21.872], [3.122, 3.259, 18.262], [1.211, 5.702, 21.68], [2.974, 7.026, 19.431], [6.012, 9.481, 15.91], [1.551, 3.356, 14.592], [4.723, 8.431, 21.86], [4.722, 0.456, 21.675], [6.469, 0.425, 23.628], [4.74, 4.483, 18.227], [2.967, 5.677, 23.626], [9.972, 9.549, 22.169], [8.217, 1.712, 23.265], [2.877, 1.761, 19.546], [8.218, 6.961, 23.262], [1.295, 0.39, 19.63], [3.019, 9.833, 20.137], [1.244, 6.877, 17.592], [4.719, 1.714, 23.258], [4.718, 3.18, 21.869], [4.673, 0.57, 19.556], [4.827, 1.859, 17.761], [9.969, 8.114, 23.697], [4.497, 9.68, 18.004], [8.306, 0.729, 19.467], [6.467, 8.117, 23.684], [4.778, 5.973, 19.573], [4.719, 6.966, 23.253], [6.445, 1.758, 19.77], [6.467, 2.866, 23.693], [2.887, 9.227, 15.71], [1.215, 3.177, 21.869], [9.966, 5.672, 23.632], [8.225, 8.426, 21.872], [9.898, 8.509, 18.055], [9.964, 4.296, 22.162], [9.966, 2.864, 23.69], [6.491, 4.557, 20.039], [6.536, 7.144, 19.728], [8.245, 6.024, 19.65], [2.965, 4.298, 22.162], [9.977, 9.789, 19.987], [2.972, 8.116, 23.683], [3.08, 7.967, 17.528], [9.972, 0.424, 23.641], [8.035, 5.562, 16.35], [2.94, 4.522, 20.011], [2.966, 2.866, 23.689], [2.972, 9.549, 22.158], [8.224, 0.45, 21.684], [4.72, 5.701, 21.676], [1.328, 9.585, 18.054], [1.217, 1.713, 23.261], [2.973, 0.425, 23.626], [10.023, 7.049, 19.563], [10.275, 1.731, 19.283], [6.366, 9.752, 19.884], [6.484, 3.243, 18.333], [6.469, 4.298, 22.163], [8.215, 3.173, 21.869], [1.216, 6.963, 23.261], [8.16, 4.654, 18.193], [8.136, 7.185, 17.693], [8.216, 5.701, 21.68], [1.248, 5.825, 19.501], [1.319, 4.284, 18.02], [8.192, 2.145, 17.975], [1.214, 0.454, 21.68], [10.196, 8.703, 16.153], [6.475, 9.549, 22.158], [6.43, 8.588, 18.166], [3.278, 6.619, 15.902], [6.644, 6.606, 15.346], [3.944, 7.595, 11.176], [8.219, 9.748, 18.086], [4.471, 7.802, 13.265], [1.382, 5.378, 16.168], [2.049, 3.959, 12.043], [6.321, 8.297, 14.224], [4.952, 7.172, 17.82], [4.518, 0.245, 16.197], [9.99, 4.534, 19.983], [5.329, 4.881, 13.455], [10.152, 4.325, 13.189], [2.732, 7.678, 14.156], [9.906, 4.924, 16.201], [4.975, 5.192, 15.463], [1.64, 5.844, 14.058], [9.854, 3.402, 18.228], [2.031, 1.805, 16.81], [1.034, 10.279, 16.026]]}, "structure_after_r2SCAN": {"cell_angstrom": [10.5, 10.5, 29.0], "elements": "O O Si O O O O Si O O O Si O O O Si O Si Si O O O O O O O Si O Si Si O O O Si O O Si O Si O Si O O O O Si O O Si O Si O O O O Si O O Si O O Si Si O O Si Si O Si Si O O O O Hf O O O O O O O O O Hf Hf O Hf Hf O O Hf O Hf O O O Hf O Hf Hf O O O O O O Hf Hf O O O Hf Hf O O Hf O Hf O O Hf O O O Hf O O O O Hf Hf O Hf O O O Hf O O O O Hf Hf O O In O O Sc O In O Sc O O O Sc O In O Sc O In", "tags": "10001001100001100100101100100110101011111001100111110011100001001111001122121112221222121112211211212121222122111212121122221221111222112111212111111111111111111111", "positions_angstrom": [[6.391, 9.047, 9.976], [10.329, 9.98, 5.529], [3.38, 1.358, 6.232], [6.757, 5.049, 8.426], [2.232, 7.917, 12.061], [6.169, 8.656, 5.728], [4.841, 9.188, 7.911], [0.406, 0.679, 13.062], [4.2, 1.293, 14.619], [3.032, 5.545, 5.303], [8.821, 7.913, 5.604], [7.364, 7.682, 6.272], [7.902, 3.769, 6.457], [8.222, 7.266, 10.25], [3.908, 9.516, 10.333], [0.332, 0.782, 6.347], [10.494, 8.426, 7.637], [4.34, 2.057, 9.162], [10.331, 9.633, 8.726], [9.469, 2.91, 8.453], [9.394, 3.72, 10.918], [4.723, 3.605, 9.053], [6.404, 4.334, 10.954], [5.518, 0.942, 9.297], [10.488, 4.592, 6.748], [1.016, 7.548, 5.338], [10.37, 3.403, 9.683], [3.54, 8.05, 5.966], [9.413, 3.357, 6.892], [6.848, 4.635, 12.472], [7.816, 3.416, 12.996], [0.295, 0.471, 7.95], [0.903, 2.248, 10.14], [10.304, 8.426, 6.007], [4.757, 6.137, 9.932], [1.853, 0.997, 5.911], [0.766, 8.493, 11.567], [7.995, 8.483, 12.643], [3.151, 2.312, 15.242], [7.148, 3.835, 16.111], [1.486, 4.204, 13.304], [9.912, 2.078, 6.025], [6.963, 6.157, 5.968], [3.476, 1.919, 10.514], [0.78, 4.681, 9.22], [3.625, 4.202, 6.07], [1.872, 6.428, 7.469], [0.316, 9.631, 12.633], [7.734, 8.466, 9.306], [1.784, 1.234, 12.386], [5.647, 4.836, 9.615], [0.684, 9.149, 10.061], [3.558, 1.579, 7.839], [3.666, 2.724, 5.38], [3.825, 3.649, 15.972], [5.124, 9.861, 9.356], [0.496, 0.808, 14.654], [4.324, 0.111, 5.765], [2.386, 6.914, 5.985], [5.187, 4.408, 6.437], [7.48, 7.823, 7.871], [8.594, 7.234, 11.823], [4.714, 9.126, 6.309], [2.556, 3.998, 7.293], [10.226, 7.257, 11.822], [9.299, 3.153, 12.431], [2.108, 2.286, 11.215], [9.662, 1.582, 12.53], [6.7, 4.818, 6.814], [1.29, 4.928, 7.705], [7.897, 5.913, 12.479], [8.783, 9.704, 9.19], [7.048, 5.337, 23.385], [1.798, 8.091, 21.624], [3.682, 2.961, 18.047], [1.79, 5.364, 21.433], [3.53, 6.701, 19.216], [6.515, 9.2, 15.775], [1.994, 3.14, 14.454], [5.302, 8.093, 21.613], [5.301, 0.118, 21.428], [7.049, 0.087, 23.38], [5.302, 4.223, 17.948], [3.546, 5.339, 23.379], [10.551, 9.211, 21.922], [8.797, 1.374, 23.017], [3.445, 1.439, 19.306], [8.797, 6.623, 23.015], [1.864, 0.084, 19.392], [3.585, 9.497, 19.891], [1.727, 6.617, 17.454], [5.298, 1.376, 23.011], [5.297, 2.842, 21.622], [5.243, 0.252, 19.31], [5.375, 1.577, 17.527], [10.548, 7.776, 23.449], [4.992, 9.413, 17.763], [8.884, 0.399, 19.194], [7.046, 7.778, 23.436], [5.348, 5.683, 19.332], [5.298, 6.628, 23.006], [7.02, 1.43, 19.516], [7.046, 2.528, 23.446], [3.376, 9.015, 15.514], [1.794, 2.839, 21.622], [10.545, 5.334, 23.385], [8.804, 8.088, 21.624], [10.492, 8.157, 17.821], [10.543, 3.958, 21.915], [10.545, 2.526, 23.442], [7.046, 4.227, 19.797], [7.099, 6.819, 19.447], [8.799, 5.712, 19.412], [3.545, 3.959, 21.915], [10.557, 9.459, 19.738], [3.552, 7.778, 23.436], [3.579, 7.74, 17.374], [10.552, 0.086, 23.394], [8.589, 5.252, 16.112], [3.529, 4.196, 19.78], [3.546, 2.527, 23.442], [3.551, 9.21, 21.911], [8.804, 0.112, 21.437], [5.299, 5.363, 21.429], [1.91, 9.29, 17.823], [1.796, 1.374, 23.014], [3.553, 0.086, 23.378], [10.569, 6.73, 19.394], [10.844, 1.4, 18.997], [6.928, 9.423, 19.588], [7.051, 2.93, 18.09], [7.048, 3.959, 21.916], [8.795, 2.835, 21.622], [1.795, 6.625, 23.013], [8.704, 4.348, 17.952], [8.741, 6.875, 17.462], [8.796, 5.362, 21.433], [1.793, 5.51, 19.296], [1.889, 3.998, 17.823], [8.756, 1.845, 17.734], [1.794, 0.116, 21.433], [10.835, 8.381, 15.919], [7.055, 9.211, 21.911], [6.993, 8.297, 17.837], [3.7, 6.399, 15.745], [7.146, 6.399, 15.261], [4.166, 7.672, 11.08], [8.81, 9.434, 17.816], [4.784, 7.706, 13.14], [1.922, 5.118, 16.01], [2.16, 3.787, 11.899], [6.678, 8.015, 14.066], [5.468, 6.905, 17.577], [4.994, -0.014, 15.963], [10.55, 4.196, 19.744], [5.584, 4.815, 13.435], [10.379, 4.042, 13.272], [3.066, 7.466, 14.02], [10.464, 4.614, 16.072], [5.46, 5.007, 15.475], [1.923, 5.634, 13.939], [10.414, 3.107, 17.968], [2.554, 1.542, 16.592], [1.532, 10.068, 15.806]]}, "run_times": ["melt and quench of 2 cells with the learned potential PET-MAD, 64 runs (164 atoms): 2,557 to 7,213 s each on 4 vCPUs (AMD EPYC, Intel Xeon).", "r²SCAN relaxation, 128 runs (164 atoms): 101 to 719 s each on 16 vCPUs (AMD EPYC, Intel Xeon).", "HSE06 single point, 4 runs (164 atoms): 594 to 761 s each on 16 vCPUs (AMD EPYC, Intel Xeon)."]}